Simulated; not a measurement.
{"formula": "Pb3V2O8", "space_group": "R-3m", "property": "barrier to an ion's migration", "of": {"ion": "O", "charge": -2, "mechanism": "vacancy", "path": "the easiest"}, "method": {"name": "a search for hops in the learned potential PET-MAD, which gave no path to be calculated in r²SCAN", "program": "UPET 0.3.1 and ASE 3.30", "known_error": "For doubly charged ions in crystals without moments we have compared only four barriers with measurements, which plain r²SCAN missed by 0.1 to 0.3 eV, three of them too low."}, "notes": ["Within one search, any second potential only recalculates the energies, with no atom moved, and its figures aren't given here.", "The values leave out spin–orbit coupling.", "The remaining notes are on the crystal's structure and ground state.", "A real form can lie above another if it is made at high pressure or temperature. DFT can also misrank two forms, as r²SCAN puts rutile above anatase, and hcp Co above bcc.", "In our tests on thirteen oxides of pentavalent V, the gap in r²SCAN was from 13% narrower than the measured one to 30% wider, and more often wider.", "With spin–orbit coupling a gap in r²SCAN is usually too narrow, so it needn't be nearer the real one than the gap without."], "caution": "Some of these results are doubtful; see the notes after them.", "values": {"barrier_eV": null}, "structure": {"cell": {"a": 5.7, "c": 20.129}, "sites": [["Pb", "3a", 0, 0, 0], ["Pb", "6c", 0, 0, 0.2015], ["V", "6c", 0, 0, 0.4047], ["O", "6c", 0, 0, 0.3208], ["O", "18h", 0.1643, 0.8357, 0.5669]], "relaxed_in": "r²SCAN", "starting_structure": "a calculated one from the Materials Project"}, "ground_state": {"method": "r²SCAN", "program": "dft", "energy_above_hull_meV_per_atom": 22, "magnetic_order": "none"}, "notes_on_the_results": {"notes": ["No barrier is given, since in the learned potential PET-MAD the atoms round the vacancy rearrange too far for it to be followed from site to site, which can be a sign that the crystal itself is unstable. That rests on structures that the potential relaxed and DFT didn't.", "The remaining notes are on the crystal's structure and ground state.", "The crystal lies 22 meV per atom above another structure of this formula, one from the Materials Project in space group P2_1/c."]}, "run_times": {"this_property": ["The learned potential PET-MAD, relaxations and nudged elastic bands for a vacancy's hops, unfinished (51 atoms): 89 s on 16 vCPUs (AMD EPYC)."]}}